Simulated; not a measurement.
{"formula": "AlTi3S6", "space_group": "P-1", "property": "electric field gradients and quadrupole couplings", "method": {"name": "r²SCAN", "program": "dft", "known_error": "In our tests on 74 crystals, none a known magnet or with a U, 83 quadrupole couplings lay typically 10% from the measured ones, but small ones can be far off, and in four salts with nearly degenerate d orbitals Fe's Mössbauer splittings were mostly 1.6 to 3 times too large."}, "notes": ["The gradients are for atoms at rest. Vzz is the tensor's principal value of largest size. A coupling is the size of eQVzz/h, for the isotope's tabulated quadrupole moment Q (Stone, IAEA, INDC(NDS)-0833, 2021). A site's number counts its element's sites in the structure's order.", "The gradients are those of the magnetic state, whose order, uneven filling of the orbitals or slight distortion can give a site a gradient or an asymmetry that the structure's symmetry forbids. Where it makes a site's atoms differ, the largest is given. An NQR line leaves out the hyperfine field of that order, which would split it.", "The remaining notes are on the crystal's structure and ground state.", "r²SCAN can choose the wrong magnetic order, or give one to a crystal that really has none."], "caution": "Some of these results are doubtful; see the notes after them.", "structure": {"cell": {"a": 5.957, "b": 5.991, "c": 6.685, "alpha": 64.65, "beta": 63.93, "gamma": 60.26}, "sites": [["Al", "1a", 0, 0, 0], ["Ti", "1h", 0.5, 0.5, 0.5], ["Ti", "2i", 0.1605, 0.1999, 0.4788], ["S", "2i", 0.0868, 0.4041, 0.7608], ["S", "2i", 0.2394, 0.9102, 0.2551], ["S", "2i", 0.4044, 0.7637, 0.7474]], "relaxed_in": "r²SCAN", "starting_structure": "a calculated one from the Alexandria database"}, "values": {"sites": {"Al": {"Vzz_1e21_V_per_m2": -0.57, "asymmetry": 1.0, "isotope": "27Al", "quadrupole_coupling_size_MHz": 2.02, "highest_NQR_line_MHz": 0.536}, "Ti1": {"Vzz_1e21_V_per_m2": -2.04, "asymmetry": 0.72, "isotope": "49Ti", "quadrupole_coupling_size_MHz": 12.2, "highest_NQR_line_MHz": 2.47}, "Ti2": {"Vzz_1e21_V_per_m2": -2.05, "asymmetry": 0.55, "isotope": "49Ti", "quadrupole_coupling_size_MHz": 12.2, "highest_NQR_line_MHz": 2.54}, "S1": {"Vzz_1e21_V_per_m2": 4.03, "asymmetry": 0.35, "isotope": "33S", "quadrupole_coupling_size_MHz": 6.76, "highest_NQR_line_MHz": 3.45}, "S2": {"Vzz_1e21_V_per_m2": 4.27, "asymmetry": 0.2, "isotope": "33S", "quadrupole_coupling_size_MHz": 7.17, "highest_NQR_line_MHz": 3.61}, "S3": {"Vzz_1e21_V_per_m2": 3.63, "asymmetry": 0.79, "isotope": "33S", "quadrupole_coupling_size_MHz": 6.08, "highest_NQR_line_MHz": 3.34}}}, "ground_state": {"method": "r²SCAN", "program": "dft", "energy_above_hull_meV_per_atom": 59, "magnetic_order": "antiferromagnetic"}, "notes_on_the_results": {"notes": ["By Löwdin's projections, Al's p orbital along the axis of Vzz holds 0.61 electrons, and the two across it 0.57 each on average. These counts move charge from anions to cations, so they compare only between sites with like neighbours, and to about 0.03 electron. In our tests an imbalance of under 0.2 electron followed the gradient poorly.", "Where the asymmetry is near 1, Vzz's sign and axis say little.", "The remaining notes are on the crystal's structure and ground state.", "The crystal's relaxation began in space group R-3 with 10 atoms in the primitive cell, and didn't keep that symmetry.", "Against the structure on which the magnetic orders were first compared, the lowest one's relaxation strains the crystal by up to 1.7% and shifts atoms by up to 0.14 Å.", "Calculated moments can open a gap as narrow as this crystal's in one that is really a metal, as r²SCAN's do in TaSe₂, though a real gap may also be wider."]}, "run_times": {"this_property": ["r²SCAN single point with electric field gradients, 2 runs (20 atoms, spin-polarised): 2.7 min (320 k-points) and 2.7 min (540 k-points) on 16 vCPUs.", "r²SCAN single point (20 atoms, 392 k-points, spin-polarised): 5.0 min on 16 vCPUs (Intel Xeon).", "Together these used 2.8 vCPU-hours."]}}